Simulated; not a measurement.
{"formula": "CuSnSbSe3", "space_group": "P2_1/m", "property": "electronic permittivity and Born charges", "method": {"name": "HSE06 perturbation theory, with the ions held, on the structure from r²SCAN+rVV10", "program": "dft", "known_error": "In our tests of HSE06 on 19 crystals without moments, the electronic permittivity was typically 2% from the measured one, and at worst 35% too low."}, "notes": ["The values leave out spin–orbit coupling.", "The remaining notes are on the crystal's structure and ground state.", "r²SCAN+rVV10 puts Cu's and Ag's filled d levels too high, so such a compound's gap is typically 0.6 to 1.1 eV too narrow, and can close."], "caution": "Some of these results are doubtful; see the notes after them.", "structure": {"cell": {"a": 8.389, "b": 4.002, "c": 8.897, "beta": 100.42}, "sites": [["Cu", "2e", 0.0664, 0.25, 0.0781], ["Sn", "2e", 0.1856, 0.25, 0.7679], ["Sb", "2e", 0.6731, 0.25, 0.6396], ["Se", "2e", 0.0996, 0.25, 0.362], ["Se", "2e", 0.5833, 0.25, 0.3305], ["Se", "2e", 0.7689, 0.25, 0.986]], "relaxed_in": "r²SCAN+rVV10", "starting_structure": "a calculated one from the Alexandria database"}, "values": {"electronic_permittivity": null, "refractive_index": null, "principal_refractive_indices": null, "birefringence": null, "reflectance_below_the_gap": null, "electronic_polarisability_Å3_per_formula_unit": null, "electronic_permittivity_tensor": null, "born_charges_e": null}, "ground_state": {"method": "r²SCAN+rVV10", "program": "dft", "energy_above_hull_meV_per_atom": 76, "magnetic_order": "none"}, "notes_on_the_results": {"notes": ["Those differ slightly, which adds to the error of any difference between the runs, and can by itself fail a check.", "The numbers that follow are only as calculated, and are too unsure to count as results. The response to a field didn't converge with the k-points of our usual mesh, and no finer one was run.", "Electronic permittivity ε∞, with the ions held: 21.94 along b, and from 14.06 to 18.91 in the plane of a and c, with a mean of 18.30. Well below the gap and above the vibrations, the mean gives a refractive index of 4.278, and the birefringence is 0.934.", "Born charges in e, as means over directions: Cu +0.67 (principal values +0.19, +0.77 and +1.04), Sn +5.56 (principal values +3.27, +6.47 and +6.94), Sb +6.57 (principal values +4.76, +6.97 and +7.98), Se1 −4.59 (principal values −6.52, −5.17 and −2.07), Se2 −4.91 (principal values −5.96, −5.29 and −3.46), Se3 −3.30 (principal values −4.89, −4.15 and −0.87).", "Where the gap without exact exchange is narrow or closed, as it is here, HSE06's electronic permittivity can be far off.", "The structure's stability wasn't tested in HSE06. In r²SCAN+rVV10 a vibration at Γ is imaginary, at 25i cm⁻¹."]}, "run_times": {"this_property": ["HSE06 single point (12 atoms, 36 k-points): 39 s on 16 vCPUs (Intel Xeon).", "HSE06 DFPT permittivity and Born charges with their ground state (12 atoms, 36 k-points): 25 min on 32 vCPUs (Intel Xeon).", "r²SCAN DFPT permittivity and Born charges with their ground state (12 atoms, 36 k-points): 3.5 min on 16 vCPUs (Intel Xeon).", "r²SCAN DFPT permittivity and Born charges with their ground state (12 atoms, 150 k-points, 312-point k-mesh for the density and further k-points of its own for the field's response): 3.9 min on 16 vCPUs (Intel Xeon).", "Together these used 15 vCPU-hours."]}}